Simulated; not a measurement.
{"formula": "Ba2Bi2O5", "space_group": "P2_1/c", "property": "a calculation that gave no result", "of": {"calculation": "a search for hops corrected by DFT", "settings": {"ion": "Ba", "by": "interstitial", "directions": 1}}, "method": {"name": "a search for hops corrected by DFT, for the crystal as relaxed in r²SCAN", "program": "UPET 0.3.1, and the DFT code"}, "notes": ["The remaining notes are on the crystal's structure and ground state.", "With spin–orbit coupling a gap in r²SCAN is usually too narrow, so it needn't be nearer the real one than the gap without."], "caution": "The crystal's structure or ground state is in some doubt; see the notes after the results.", "structure": {"cell": {"a": 7.415, "b": 7.545, "c": 6.166, "beta": 100.36}, "sites": [["Ba", "4e", 0.3662, 0.0758, 0.2245], ["Bi", "4e", 0.1295, 0.6199, 0.2298], ["O", "2a", 0, 0, 0], ["O", "4e", 0.3091, 0.7316, 0.961], ["O", "4e", 0.3139, 0.0875, 0.7569]], "relaxed_in": "r²SCAN", "starting_structure": "a calculated one from the Materials Project"}, "ground_state": {"method": "r²SCAN", "program": "dft", "energy_above_hull_meV_per_atom": 0, "magnetic_order": "none"}, "notes_on_the_results": {"notes": ["No barrier is given for interstitial Ba, since one candidate hop's saddle wasn't reached or wasn't sought, and the learned potential's rough energy halfway along it leaves open that this hop gives a lower path. The search ran in the learned potential PET-MAD, in a supercell of 72 atoms that repeats every 11.6 Å, with the crystal's lattice held. The interstitial is made by adding Ba²⁺, against a uniform background charge. As the potential relaxes it in this supercell, without DFT, the interstitial can rest in several forms. Form A is at (0.24, 0.20, 0.44), with 3 O at 2.42 to 2.49 Å, 1 more O at 2.85 Å and 3 Bi at 3.08 to 3.56 Å. Form B, which is 0.06 eV higher, is at (0.47, 0.70, 0.02), with 5 O at 2.43 to 2.83 Å, 2 more O at 3.16 to 3.36 Å and 2 Bi at 3.45 Å (1 atom of O has moved 1.3 Å). Form C, which is 0.07 eV higher, is a pair of Ba atoms 3.06 Å apart that share one Ba site (1 atom of O has moved 1.3 Å). Form D, which is 0.14 eV higher, is at (0.02, 0.26, 0.37), with 4 O at 2.37 to 2.76 Å, 1 more O at 2.77 Å and 3 Bi at 3.01 to 3.34 Å (2 atoms of Bi and O have moved up to 1.5 Å). In r²SCAN, form A is the lowest, and form B is 0.05 eV higher, form C is 0.10 eV higher and form D is 0.27 eV higher. Energies are counted from the interstitial's lowest form, and the potential's values, in the same supercell, are in brackets. Those, and the lengths of the hops, come from structures that the potential relaxed and DFT didn't. The interstitial's hops calculated in r²SCAN are one from form A to form C, in which 2 atoms move together, by 2.11 and 1.15 Å, with its saddle at 0.18 eV (0.21); one from form A to form B, of 2.12 Å, at 0.19 eV (0.22); one from form A to form C, in which 3 atoms move together, by 2.76, 2.01 and 1.15 Å, at 0.22 eV (0.22); one from form A to form B, in which 2 atoms move together, by 2.50 and 2.02 Å, at 0.30 eV (0.22); one from form A to form A, in which 2 atoms move together, by 2.50 and 2.01 Å, at 0.31 eV (0.22). The potential's own energies, on structures that it relaxed and DFT didn't, give 0.22 eV in this supercell. Taken as they stand, DFT's give a path along c at 0.22 eV. That figure fails a check, so it may be far off, and doesn't count as a value. In the supercell the potential has 0.36 eV for the saddle that limits its own easiest path, and on the same structures, with no atom moved, a second potential, PET-OMat, has 0.45 eV.", "The remaining notes are on the crystal's structure and ground state.", "Learned potentials relaxed some other structures of this formula and put them higher, and DFT didn't calculate them, so one may still be lower.", "Without spin–orbit coupling, a wide gap in r²SCAN of an oxide of Bi is typically within about 10% of the measured edge of absorption."]}, "run_times": {"this_calculation": ["The learned potential PET-MAD, relaxations and nudged elastic bands for an interstitial's hops (73 atoms, at least 30 paths, minima and saddles relaxed again with 289 atoms): 44 min on 16 vCPUs (Intel Xeon).", "The learned potential PET-MAD, finite-difference Hessian to precondition DFT's steps, 9 runs (73 atoms): 51 to 64 s each on 4 vCPUs, summing to 8.2 min.", "r²SCAN single point, 25 runs (73 atoms, 1 k-point, charged cell): 44 to 73 s each on 4 vCPUs (AMD EPYC), summing to 23 min.", "Together these used 14 vCPU-hours."]}}